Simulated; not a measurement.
{"formula": "Sr3Hf2TiO9", "space_group": "P-3m1", "property": "electronic permittivity and Born charges", "method": {"name": "HSE06 perturbation theory, with the ions held, on the structure from r²SCAN", "program": "dft", "known_error": "In our tests of HSE06 on 19 crystals without moments, the electronic permittivity was typically 2% from the measured one, and at worst 35% too low."}, "notes": ["The indices and the reflectance, at normal incidence, hold well below the gap and above the vibrations, and the polarisability is by Clausius and Mossotti's relation. A single permittivity is a mean over directions, and the single index and the reflectance follow from the mean electronic permittivity. The principal indices are listed lowest first, and the birefringence is their spread.", "Tensors have x along a and y in the plane of a and b, and a Born tensor is that of the atom at its site's listed position, with a row for each direction of the field. An element's sites are numbered in the structure's order.", "The values leave out spin–orbit coupling.", "The remaining notes are on the crystal's structure and ground state.", "In a wide-gap oxide of Ti, V, Nb, Ta, Mo or W, the gap in r²SCAN is typically 0 to 15% below the measured edge of absorption, by our tests."], "caution": "Some of these results are doubtful; see the notes after them.", "structure": {"cell": {"a": 5.72, "c": 7.015}, "sites": [["Sr", "1a", 0, 0, 0], ["Sr", "2d", "1/3", "2/3", 0.3375], ["Hf", "2d", "1/3", "2/3", 0.8277], ["Ti", "1b", 0, 0, 0.5], ["O", "3e", 0.5, 0, 0], ["O", "6i", 0.162, 0.838, 0.66]], "relaxed_in": "r²SCAN", "starting_structure": "a calculated one from the Alexandria database"}, "values": {"electronic_permittivity": 4.21, "refractive_index": 2.05, "principal_refractive_indices": [2.049, 2.052, 2.052], "birefringence": 0.003, "reflectance_below_the_gap": 0.119, "electronic_polarisability_Å3_per_formula_unit": 24.5, "electronic_permittivity_tensor": [[4.21, 0, 0], [0, 4.21, 0], [0, 0, 4.2]], "born_charges_e": [{"site": "Sr1", "mean": 2.57, "tensor": [[2.49, 0, 0], [0, 2.49, 0], [0, 0, 2.72]]}, {"site": "Sr2", "mean": 2.54, "tensor": [[2.58, 0, 0], [0, 2.58, 0], [0, 0, 2.46]]}, {"site": "Hf", "mean": 5.87, "tensor": [[5.82, 0, 0], [0, 5.82, 0], [0, 0, 5.98]]}, {"site": "Ti", "mean": 6.15, "tensor": [[6.26, 0, 0], [0, 6.26, 0], [0, 0, 5.91]]}, {"site": "O1", "mean": -2.81, "tensor": [[-1.91, 0, 0], [0, -3.58, -1.29], [0, -1.34, -2.93]]}, {"site": "O2", "mean": -2.85, "tensor": [[-3.41, 0.9, -1.23], [0.9, -2.37, 0.71], [-1.21, 0.7, -2.79]]}]}, "ground_state": {"method": "r²SCAN", "program": "dft", "energy_above_hull_meV_per_atom": 31, "magnetic_order": "none"}, "notes_on_the_results": {"notes": ["The structure's stability wasn't tested in HSE06. In r²SCAN a vibration at Γ is imaginary, at 87i cm⁻¹."]}, "run_times": {"this_property": ["HSE06 single point (15 atoms, 18 k-points): 12 s on 16 vCPUs (AMD EPYC).", "HSE06 DFPT permittivity and Born charges with their ground state (15 atoms, 18 k-points, further k-points of its own for the field's response): 47 s on 16 vCPUs (AMD EPYC).", "Together these used 16 vCPU-minutes."]}}